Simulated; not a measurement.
{"material": "Fm-3m LaTe(100) on Pm-3n W(100)", "family": "joints between two conductors", "design": {"substrate": "W Pm-3n", "film": "LaTe", "fit": 1}, "method": "One abrupt interface between two stoichiometric slabs in vacuum, at 0 K, with the film strained to the substrate. Indices are on the axes of each space group's standard setting. Each crystal was relaxed beforehand in r²SCAN+rVV10 in VASP. The learned potential PET-MAD ranked its faces and endings, and with D3 chose the arrangement, and but for magnetic metals and some other magnets set the film's thinning and inner displacements and each slab's far face, which DFT holds as they are. r²SCAN+rVV10 in our DFT code (PAW, 480 eV, dipole correction) relaxed up to 6 Å on each side of the interface, and the same atoms of each slab alone, for up to three pairs of endings. The values are those of the pair with the highest work of separation less the cost of its two cuts, which is the potential's less what the bare slabs gain in DFT.", "check_against_measurements": {"summary": "The works were compared with published values for 30 pairs. The 6 pairs of solid elements, whose values rest on estimated surface energies, were 0.27 J/m² off (root mean square), but the 24 of a metal on a carbide, nitride or boride, mostly measured as liquid drops and then raised by 28% (the median by which the solid metals' calculated surface energies exceed their liquids' measured surface tensions), were 1.3 J/m² too high on average, and their differences hardly beat predicting none (1.15 against 1.26 J/m²). The work functions of 41 faces, nearly all of elements, were 0.31 eV off, and 0.11 eV too low on average. Works between other compounds, and the distance, are unchecked. About a fifth of the library was added after this comparison: most of its magnets, ordered alloys and semimetals, every crystal of over 24 atoms, and those with Pr, Nd or a noble gas.", "properties": {"work of separation": {"bar": "missed, with an error in a change of 1.18 J/m², against a bar of 0.45 and 1.44 for predicting no change", "least_change_taken_as_resolved": "1.45 J/m²"}, "contact potential": {"bar": "missed, with an error in a change of 0.41 eV, against a bar of 0.30 and 0.82 for predicting no change", "least_change_taken_as_resolved": "0.45 eV"}}}, "warnings": ["Nothing tests how far the two crystals would react in time, or whether this interface could be grown. Other faces, endings or oxygen contents can give very different values."], "substrate": {"formula": "W", "space_group": "Pm-3n", "lattice_lengths_A": [5.037, 5.037, 5.037], "face": "(100)", "cells_in_the_ending": 1, "outer_planes_before_relaxing": "W₃, W at 1.3 Å, W₃ at 2.5 Å", "bare_work_function_eV": 5.13}, "film": {"formula": "LaTe", "space_group": "Fm-3m", "lattice_lengths_A": [6.466, 6.466, 6.466], "face": "(100)", "cells_in_the_ending": 1, "outer_planes_before_relaxing": "LaTe, LaTe at 3.2 Å", "on_the_relaxed_bare_face": "each element's outermost atom lies at a depth of 0.0 Å for Te and 0.5 Å for La", "note": "The lattice lengths are the unstrained crystal's, and the bare levels the strained film's.", "bare_work_function_eV": 2.91}, "fit": "5 cells of LaTe(100) on 4 of W(100), with [031] along [010], in 101.5 Å² and 120 atoms; the film is strained by −1.5% and −1.5% in the plane and +0.6% along its normal", "values": {"work_of_separation_J_per_m2": 2.1, "shortest_distance_across_A": 2.84, "contact_potential_eV": -2.21}, "standard_errors": {}, "definitions": {"work_of_separation_J_per_m2": "The energy to part the interface into two relaxed slabs, with the film still strained.", "shortest_distance_across_A": "The shortest distance between an atom of the substrate and one of the film.", "contact_potential_eV": "The film's work function less the substrate's, on the bare faces that join."}, "search": ["the learned potential PET-MAD, with D3's dispersion, relaxed 32 placings of 2 pairs of endings, and has a work of separation of 2.10 J/m² for this one", "W ends, before relaxing and in one cell of its face, in W₃, W at 1.3 Å, W₃ at 2.5 Å", "LaTe ends, before relaxing and in one cell of its face, in LaTe, LaTe at 3.2 Å"], "other_endings": ["in the same DFT with W ending in W, W₃ at 1.3 Å, W at 2.5 Å, which ranks 0.13 J/m² behind: contact potential −1.50 eV and work of separation 1.96 J/m², with a bare work function of 4.42 eV for W and La–W nearest across (its joined cell's furthest atom, of La, moved 1.01 Å)"], "bonding": "shortest distance across 2.84 Å (Te–W, the film's atom first); contacts within 1.17 times their covalent radii and 0.7 Å of both atoms' shortest: Te–W 9.9 per nm² at 2.84–3.08 Å, La–W 12.8 per nm² at 3.00–3.61 Å", "structure": {"cell_A": [[10.074, 0.0, 0.0], [0.0, 10.074, 0.0], [0.0, 0.0, 38.4]], "symbols": "W W W W W W W W W W W W W W W W W W W W W W W W W W W W W W W W W W W W W W W W W W W W W W W W W W W W W W W W W W W W W W W W W W W W W W W W W W W W W W W W La Te La Te La Te La Te La Te La Te La Te La Te La Te La Te La Te La Te La Te La Te La Te La Te La Te La Te La Te La Te", "substrate_atoms": 80, "positions_from_the_learned_potential_A": [[10.07, 2.52, 7.38], [0.0, 10.07, 8.34], [2.52, 1.25, 8.58], [2.52, 3.79, 8.58], [10.07, 2.52, 9.76], [2.52, 2.52, 11.03], [1.25, 10.07, 11.01], [3.79, 10.07, 11.01], [0.0, 2.52, 12.29], [0.0, 0.0, 13.53], [2.52, 1.26, 13.53], [2.52, 3.78, 13.53], [0.0, 2.51, 14.84], [2.54, 2.53, 15.98], [1.24, 10.05, 16.03], [3.79, 0.02, 16.01], [0.05, 2.47, 17.46], [0.0, 10.06, 18.57], [2.57, 1.3, 18.32], [2.52, 3.79, 18.35], [10.07, 7.55, 7.38], [0.0, 5.04, 8.34], [2.52, 6.29, 8.58], [2.52, 8.82, 8.58], [10.07, 7.55, 9.76], [2.52, 7.56, 11.03], [1.25, 5.04, 11.01], [3.79, 5.04, 11.01], [0.0, 7.55, 12.29], [0.0, 5.04, 13.53], [2.52, 6.3, 13.53], [2.52, 8.81, 13.53], [10.06, 7.54, 14.85], [2.5, 7.57, 15.99], [1.25, 5.03, 15.99], [3.8, 5.07, 16.02], [10.01, 7.49, 17.48], [10.01, 4.86, 18.55], [2.4, 6.35, 18.34], [2.47, 8.84, 18.36], [5.03, 2.52, 7.38], [5.04, 10.07, 8.34], [7.56, 1.25, 8.58], [7.56, 3.79, 8.58], [5.04, 2.52, 9.76], [7.56, 2.52, 11.03], [6.29, 10.07, 11.01], [8.83, 10.07, 11.01], [5.04, 2.52, 12.29], [5.04, 0.0, 13.53], [7.56, 1.26, 13.53], [7.56, 3.78, 13.53], [5.04, 2.53, 14.85], [7.57, 2.54, 15.98], [6.28, 0.01, 16.01], [8.82, 10.04, 16.0], [5.09, 2.58, 17.48], [5.07, 0.13, 18.6], [7.63, 1.21, 18.24], [7.52, 3.72, 18.41], [5.03, 7.55, 7.38], [5.04, 5.04, 8.34], [7.56, 6.29, 8.58], [7.56, 8.82, 8.58], [5.04, 7.55, 9.76], [7.56, 7.56, 11.03], [6.29, 5.04, 11.01], [8.83, 5.04, 11.01], [5.04, 7.55, 12.29], [5.04, 5.04, 13.53], [7.56, 6.3, 13.53], [7.56, 8.81, 13.53], [5.04, 7.57, 14.85], [7.53, 7.56, 16.06], [6.3, 5.07, 16.02], [8.83, 5.03, 16.05], [4.98, 7.68, 17.49], [4.93, 5.12, 18.52], [7.46, 6.24, 18.44], [7.52, 8.77, 18.47], [1.07, 9.5, 30.58], [2.08, 2.45, 31.02], [2.07, 2.44, 27.67], [1.07, 9.49, 27.49], [1.06, 9.52, 24.31], [2.06, 2.47, 24.43], [1.82, 2.51, 21.19], [1.13, 9.62, 21.13], [3.09, 5.47, 30.58], [4.09, 8.49, 31.02], [4.09, 8.48, 27.67], [3.08, 5.46, 27.49], [3.08, 5.47, 24.21], [4.08, 8.48, 24.32], [4.23, 8.22, 20.9], [3.15, 5.3, 20.9], [7.11, 7.48, 30.58], [8.12, 0.43, 31.02], [8.12, 0.43, 27.67], [7.11, 7.48, 27.49], [7.11, 7.49, 24.34], [8.11, 0.44, 24.42], [7.99, 0.55, 21.18], [7.25, 7.42, 21.14], [9.13, 3.45, 30.58], [0.06, 6.48, 31.02], [0.06, 6.47, 27.67], [9.12, 3.45, 27.49], [9.1, 3.48, 24.29], [0.07, 6.49, 24.29], [0.21, 6.75, 20.81], [9.07, 3.69, 21.05], [5.1, 1.44, 30.58], [6.11, 4.46, 31.02], [6.1, 4.46, 27.67], [5.09, 1.43, 27.49], [5.07, 1.44, 24.35], [6.09, 4.47, 24.46], [6.07, 4.3, 21.26], [4.86, 1.29, 21.22]], "relaxed_positions_A": [[10.07, 2.52, 7.38], [0.0, 10.07, 8.34], [2.52, 1.25, 8.58], [2.52, 3.79, 8.58], [10.07, 2.52, 9.76], [2.52, 2.52, 11.03], [1.25, 10.07, 11.01], [3.79, 10.07, 11.01], [0.0, 2.52, 12.29], [0.0, 0.0, 13.53], [2.52, 1.26, 13.53], [2.52, 3.78, 13.53], [-0.0, 2.51, 14.86], [2.52, 2.52, 15.99], [1.24, 10.06, 16.03], [3.79, 0.01, 16.02], [0.03, 2.45, 17.48], [-0.01, 10.06, 18.59], [2.55, 1.3, 18.31], [2.55, 3.78, 18.37], [10.07, 7.55, 7.38], [0.0, 5.04, 8.34], [2.52, 6.29, 8.58], [2.52, 8.82, 8.58], [10.07, 7.55, 9.76], [2.52, 7.56, 11.03], [1.25, 5.04, 11.01], [3.79, 5.04, 11.01], [0.0, 7.55, 12.29], [0.0, 5.04, 13.53], [2.52, 6.3, 13.53], [2.52, 8.81, 13.53], [10.06, 7.55, 14.88], [2.51, 7.57, 16.02], [1.25, 5.04, 16.01], [3.79, 5.06, 16.03], [10.04, 7.5, 17.49], [10.07, 4.95, 18.52], [2.45, 6.35, 18.39], [2.48, 8.85, 18.41], [5.03, 2.52, 7.38], [5.04, 10.07, 8.34], [7.56, 1.25, 8.58], [7.56, 3.79, 8.58], [5.04, 2.52, 9.76], [7.56, 2.52, 11.03], [6.29, 10.07, 11.01], [8.83, 10.07, 11.01], [5.04, 2.52, 12.29], [5.04, 0.0, 13.53], [7.56, 1.26, 13.53], [7.56, 3.78, 13.53], [5.04, 2.53, 14.86], [7.56, 2.53, 16.01], [6.28, 0.01, 16.03], [8.82, 10.06, 16.02], [5.07, 2.58, 17.49], [5.04, 0.09, 18.61], [7.59, 1.26, 18.31], [7.58, 3.75, 18.43], [5.03, 7.55, 7.38], [5.04, 5.04, 8.34], [7.56, 6.29, 8.58], [7.56, 8.82, 8.58], [5.04, 7.55, 9.76], [7.56, 7.56, 11.03], [6.29, 5.04, 11.01], [8.83, 5.04, 11.01], [5.04, 7.55, 12.29], [5.04, 5.04, 13.53], [7.56, 6.3, 13.53], [7.56, 8.81, 13.53], [5.04, 7.56, 14.88], [7.54, 7.56, 16.07], [6.29, 5.06, 16.04], [8.82, 5.03, 16.05], [5.0, 7.65, 17.51], [4.99, 5.11, 18.55], [7.5, 6.27, 18.47], [7.53, 8.81, 18.46], [1.15, 9.47, 30.65], [2.15, 2.42, 31.1], [2.15, 2.41, 27.75], [1.14, 9.46, 27.56], [1.14, 9.46, 24.35], [2.13, 2.41, 24.49], [1.95, 2.44, 21.22], [1.18, 9.54, 21.12], [3.16, 5.44, 30.65], [4.17, 8.46, 31.1], [4.17, 8.46, 27.75], [3.16, 5.43, 27.56], [3.15, 5.41, 24.25], [4.16, 8.42, 24.4], [4.29, 8.18, 20.97], [3.23, 5.26, 20.96], [7.19, 7.45, 30.65], [8.2, 0.4, 31.1], [8.2, 0.4, 27.75], [7.19, 7.45, 27.56], [7.19, 7.43, 24.36], [8.19, 0.39, 24.5], [8.1, 0.46, 21.25], [7.32, 7.36, 21.11], [9.21, 3.42, 30.65], [0.14, 6.45, 31.1], [0.14, 6.44, 27.75], [9.2, 3.42, 27.56], [9.17, 3.43, 24.25], [0.14, 6.43, 24.39], [0.27, 6.64, 20.99], [9.16, 3.59, 20.96], [5.18, 1.41, 30.65], [6.18, 4.43, 31.1], [6.18, 4.43, 27.75], [5.17, 1.4, 27.56], [5.15, 1.37, 24.41], [6.16, 4.42, 24.51], [6.15, 4.18, 21.29], [4.98, 1.2, 21.29]], "largest_force_eV_per_A": 0.02}, "run_times": ["structure search with the learned potential PET-MAD and D3 (120 atoms): 269 s on 16 vCPUs (AMD EPYC).", "r²SCAN+rVV10 relaxation of a slab in our DFT code, 5 runs (40 to 120 atoms): 55 to 963 s each on 16 vCPUs (Intel Xeon).", "r²SCAN+rVV10 single point of a slab in our DFT code, 2 runs (120 atoms): 264 to 274 s each on 60 vCPUs (Intel Xeon).", "r²SCAN+rVV10 single point of a slab in our DFT code, 3 runs (40 to 80 atoms): 63 to 244 s each on 16 vCPUs (Intel Xeon)."]}